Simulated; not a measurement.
{"material": "Pn-3m SiC₂N₄(100), distorted by relaxation, on Fm-3m TiN(100)", "what": "A dielectric film's permittivity, and the inverse capacitance of its ideal interface, calculated in r²SCAN+rVV10", "check_against_measurements": "The interface capacitance from this method failed its check against measurements, so it is only an ideal, abrupt interface's and shouldn't be taken for a real device's. On six measured capacitors it did worse than guessing, being about 60 m²/F too low for two of amorphous Al₂O₃, for which sapphire stood in, and from 7 too low to 9 too high for the others. The permittivities were far better than guessing, but also missed the bars that were set beforehand: the static one through a few crystals with soft modes, and the electronic one narrowly.", "cell": {"method": "Both lattices are from r²SCAN+rVV10 in VASP, and the electrode is strained to fit the film. This is the pair's smallest fit, whose faces needn't be those that would grow. The learned potential PET-MAD, with D3's dispersion, relaxed 32 placings and chose the endings and how the two lie. r²SCAN+rVV10 in our DFT code then relaxed the stack to 0.01 eV/Å, within any symmetry that it nearly had, and with the electrode's last 3 Å held where that potential left it. The DFT runs have no spin. It wasn't searched for unstable modes, and nothing tests whether the two would react.", "film": {"bulk_lattice_lengths_A": [6.639, 6.639, 6.639], "atoms": 56, "thickness_between_outer_atoms_A": 20.3, "plane_at_the_interface_before_relaxing": "1 N"}, "electrode": {"bulk_lattice_lengths_A": [4.233, 4.233, 4.233], "atoms": 50, "thickness_between_outer_atoms_A": 8.7, "plane_at_the_interface_before_relaxing": "5 Ti and 5 N", "strain_in_the_plane": "−0.8% and −0.8%"}, "shortest_distance_across": "2.07 Å, from the electrode's Ti to the film's N"}, "warnings": ["Some of these results are doubtful; see the notes after them."], "with_frozen_ions": {"method": "r²SCAN+rVV10, with electrons and then holes drawn in by a charged sheet over the film. The ions are frozen.", "program": "our DFT code", "no_value": "The gate changed the filling of the film's own levels by more than our limit, which is 2% of the added carriers, with both electrons and holes. That says nothing of a real stack's leakage, since this functional's gaps are too narrow and the levels may belong to the film's cut faces."}, "bulk_crystal": {"method": "The dielectric response of the film's bulk crystal in r²SCAN+rVV10, along the film's normal, at 0 K and in a fixed cell", "program": "our DFT code", "known_error": "Against measurements, the electronic value was 5% too high on average (41 crystals). The static one was a median of 5% off (43), but up to 60% too high where a mode is soft, and over three times too high in rutile.", "why_null": "The crystal has an unstable mode at 0 K, and so no static permittivity.", "pressure_at_this_lattice_GPa": -0.1, "static_permittivity": null, "electronic_permittivity": 2.49}, "structure": {"about": "As relaxed above. The first 56 atoms are the film's.", "cell_in_the_plane_A": [[6.639, 0.0], [0.0, 6.639]], "symbols": "N C N Si N N C C N N Si N N C C N N Si N N C C N N Si N N C C N N Si N N C C N N Si N N C C N N Si N N C C N N Si N C N Ti N Ti N Ti N Ti N Ti N Ti N Ti N Ti N Ti N Ti N Ti N Ti N Ti N Ti N Ti N Ti N Ti N Ti N Ti N Ti N Ti N Ti N Ti N Ti N Ti N", "positions_A": "7.31 -1.29 36.93; 6.76 -0.29 36.65; 6.21 0.81 36.28; 5.18 1.56 35.34; 3.55 1.12 35.23; 5.27 3.23 35.28; 2.60 0.66 34.68; 5.65 4.20 34.69; 1.64 0.20 34.10; 5.92 5.19 34.05; 0.21 -0.24 33.39; 5.75 1.15 33.41; 0.62 5.91 31.79; 5.09 1.80 32.58; 1.44 5.04 31.55; 4.39 2.50 31.93; 2.22 4.15 31.32; 3.50 3.28 30.67; 2.93 2.06 29.68; 4.53 4.30 29.85; 2.48 1.03 29.25; 5.47 4.71 29.22; 2.08 -0.02 28.82; 6.38 5.17 28.59; 1.11 -0.93 27.77; 7.30 0.01 26.45; 1.97 4.36 27.25; 6.76 1.03 26.08; 2.95 3.80 26.85; 6.29 2.05 25.66; 3.92 3.16 26.51; 4.90 2.88 25.15; 4.07 1.96 24.02; 5.36 4.35 24.49; 3.15 1.24 23.71; 5.87 5.23 23.85; 2.27 0.47 23.40; 6.31 6.17 23.25; 0.92 0.28 22.39; 7.06 1.81 21.89; 1.34 5.94 21.08; 6.20 2.54 21.46; 2.33 5.40 20.63; 5.40 3.37 21.09; 3.29 4.88 20.12; 4.42 3.68 19.74; 3.65 2.24 19.33; 5.41 4.32 18.50; 2.62 1.80 18.86; 5.73 5.40 18.07; 1.60 1.28 18.48; 6.03 6.46 17.56; 0.87 7.27 17.05; 1.94 5.87 16.67; 2.46 4.75 16.81; 3.00 3.67 16.73; 3.26 3.20 6.19; 2.59 1.21 6.00; 2.59 1.21 8.20; 3.26 3.20 8.19; 3.26 3.20 10.27; 2.59 1.21 10.31; 2.58 1.24 12.44; 3.26 3.20 12.46; 3.25 3.22 14.73; 2.62 1.23 14.56; 4.58 0.55 6.19; 3.92 5.20 6.00; 3.92 5.19 8.20; 4.58 0.55 8.19; 4.58 0.55 10.32; 3.92 5.19 10.31; 3.90 5.18 12.42; 4.58 0.54 12.44; 4.58 0.57 14.45; 3.94 5.21 14.51; 0.60 1.87 6.19; 6.58 6.52 6.00; 6.57 6.52 8.20; 0.60 1.88 8.19; 0.60 1.88 10.28; 6.58 6.52 10.31; 6.60 6.55 12.43; 0.59 1.87 12.44; 0.62 1.84 14.64; 6.56 6.50 14.50; 1.93 5.86 6.19; 1.27 3.87 6.00; 1.26 3.87 8.20; 1.93 5.86 8.19; 1.93 5.86 10.32; 1.27 3.86 10.31; 1.28 3.84 12.43; 1.93 5.86 12.42; 1.94 5.86 14.49; 1.24 3.85 14.52; 5.91 4.53 6.19; 5.25 2.54 6.00; 5.25 2.54 8.20; 5.91 4.53 8.19; 5.91 4.53 10.32; 5.25 2.54 10.31; 5.25 2.53 12.45; 5.92 4.54 12.43; 5.90 4.52 14.43; 5.24 2.54 14.60"}, "notes_on_the_results": {"warnings": ["In the film's middle, bonds have changed by 0.01 Å rms and the spacing by −17.3%. So it is no longer quite the named crystal."]}, "run_times": ["structure search with the learned potential PET-MAD and D3 (106 atoms): 398 s on 16 vCPUs (AMD EPYC).", "r²SCAN+rVV10 relaxation of the stack in our DFT code (106 atoms): 1,851 s on 16 vCPUs (AMD EPYC).", "r²SCAN+rVV10 gating of the stack with frozen ions in our DFT code, 2 runs (106 atoms): 366 to 404 s each on 16 vCPUs (AMD EPYC).", "r²SCAN+rVV10 dielectric response of the bulk crystal in our DFT code (14 atoms): 50 s on 16 vCPUs (AMD EPYC)."]}